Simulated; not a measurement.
{"formula": "Cs2HBO2", "space_group": "Cmc2_1", "property": "refractive index and optical absorption", "method": {"name": "r²SCAN by independent particles, moved to HSE06's gap, without excitons, local fields, phonons or spin–orbit coupling", "program": "dft", "known_error": "In our tests on 54 crystals with direct gaps over 1.2 eV, it missed the refractive index measured below the gap by 3% on average, while Abbe numbers were about a quarter too high, and absorption near the edge was often only half the measured."}, "notes": ["Coordinates of k are in the reciprocal axes of the conventional cell.", "The remaining notes are on the crystal's structure and ground state.", "The gap in r²SCAN is typically 20 to 30% too narrow, by our tests."], "structure": {"cell": {"a": 12.284, "b": 6.324, "c": 6.243}, "sites": [["Cs", "8b", 0.1513, 0.2487, 0], ["H", "4a", 0, 0.4215, 0.3312], ["B", "4a", 0, 0.274, 0.4728], ["O", "8b", 0.1004, 0.2113, 0.5307]], "relaxed_in": "r²SCAN", "starting_structure": "a calculated one from the Alexandria database"}, "values": {"refractive_index_at_long_wavelengths": 1.68, "electronic_permittivity": 2.82, "refractive_index_at_589_nm": 1.7, "refractive_index_at_589_nm_by_polarisation": {"along a": 1.72, "along b": 1.69, "along c": 1.69}, "birefringence_at_long_wavelengths": 0.034, "birefringence_at_589_nm": 0.035, "abbe_number": 41, "onset_of_direct_absorption_at_1_per_μm_eV": 5.3, "onset_above_band_gap_eV": 0.13, "onset_of_direct_absorption_at_10_per_μm_eV": 5.64, "direct_absorption_at_589_nm_per_μm": 0, "efficiency_of_an_ideal_solar_cell_0.5_μm_thick_by_direct_absorption_percent": 0.0}, "ground_state": {"method": "r²SCAN", "program": "dft", "energy_above_hull_meV_per_atom": 42, "magnetic_order": "none"}, "notes_on_the_results": {"notes": ["Every transition is moved up by 0.95 eV, which makes the least direct gap 5.26 eV, as in HSE06. The band gap in HSE06 is 5.17 eV, and without phonons nothing is absorbed between the two.", "The transition across r²SCAN's least direct gap, at a point near k = (1, 0.13, 0), is weak: its Kane energy 2|p|²/m is 0.02 eV, as a mean over polarisations (0.00 along a, 0.01 along b and 0.06 along c). The first transition at that point whose mean Kane energy is 1 eV or more lies 1.58 eV higher.", "The polarisations' onsets lie close together: their spread, from where one reaches 1 per μm to where all do, is 0.04 eV.", "Up to 12 eV, the mean ε₂, smoothed by 0.1 eV, has peaks of 1.8 at 6.9 eV, 2.3 at 8.9 eV and 2.0 at 11.3 eV.", "The onsets share the error of HSE06's gap. In our tests on crystals other than halides to which it gave 4 to 6 eV, HSE06 missed 14 measured band gaps by 0.4 eV on average, nearly always too narrow, and 28 edges of absorption by as much, either way."]}, "run_times": {"this_property": ["HSE06 single point with band energies (12 atoms, 3×3×3 k-mesh, bands at 8 k-points): 28 s on 16 vCPUs (Intel Xeon).", "r²SCAN single point with independent-particle optics (12 atoms, 96 k-points, 48-point k-mesh for the optics, 81 bands, k·p interpolation between the k-points): 28 s on 4 vCPUs (AMD EPYC).", "r²SCAN single point with independent-particle optics (12 atoms, 96 k-points, 1 k-point for the optics, 25 empty bands): 14 s on 4 vCPUs (AMD EPYC).", "Together these used 10 vCPU-minutes."]}}